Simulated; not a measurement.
{"formula": "Sc4CoNi", "space_group": "C2/c", "property": "orbital make-up of the electronic states", "method": {"name": "r²SCAN, with Löwdin's projections of the states", "program": "our DFT code", "known_error": "In our tests on 61 crystals, our DFT code and VASP agreed within 0.05 eV on a centre and 1 point on a share nine times in ten, but another choice of orbitals often changes a share by 10 to 60% of itself, and typically moves a centre by 0.1 eV, or by 0.3 for an early metal's d and 0.7 for a metal's p."}, "notes": ["Our DFT code projects the states on free atoms' orbitals, made orthogonal by Löwdin's method, and our own script averages over energy, so counts and shares are approximate.", "A shell's centre is the mean energy of the middle 80% of its filled states, over all its element's atoms, and its marks are the means around their 10% and 90% points. Its count includes its share of the bonds, so a formally empty shell has one too.", "Energies are from the Fermi level, and states are counted down to −12 eV, or −17 for Sc 3d. A shell may have gaps between its marks, so its centre is a mean and needn't be a level. Weight in a distant band can pull a mark far out, and the centre too.", "Densities of states are of both spins, and are converged to about 5%, except beside narrow peaks and in dips. Those at the Fermi level are averaged over about 0.1 eV, so beside a steep edge they take in its tail.", "The rest of the states lies in shells that aren't named, such as most elements' outer s, or in no orbital, as between the atoms. Most metals' empty p shells aren't projected on, so their neighbours' counts and shares take in part of that weight.", "The d shell of Sc is wide enough to take in part of the neighbours' states, so its weight in the filled states and at the Fermi level can be too high.", "The remaining notes are on the crystal's structure and ground state.", "r²SCAN puts the magnetic metals Cr, Fe and Co too low in energy beside many of their compounds, so one that has been made can seem unstable, most of all where that element is among its competing phases.", "r²SCAN can give a metal moments that are too large, or that the real one lacks, and can choose the wrong order."], "values": {"filled_shells": {"Sc 3d": {"electrons_per_atom": 1.9, "centre_eV": -1.64, "lower_mark_eV": -3.1, "upper_mark_eV": -0.3}, "Co 3d": {"electrons_per_atom": 8.0, "centre_eV": -1.98, "lower_mark_eV": -2.8, "upper_mark_eV": -1.1}, "Ni 3d": {"electrons_per_atom": 8.9, "centre_eV": -2.23, "lower_mark_eV": -2.7, "upper_mark_eV": -1.6}}, "states_at_the_fermi_level_per_eV_per_atom": 0.76, "mean_states_per_eV_per_atom_in_ranges_from_the_fermi_level": {"−1.5 to 0 eV": 0.78, "−0.3 to 0 eV": 0.75, "0 to 0.3 eV": 1.01, "0 to 1.5 eV": 1.28}, "shares_at_the_fermi_level_percent": {"Sc 3d": 68, "Ni 3d": 6, "Co 3d": 6, "the rest": 20}, "states_at_the_fermi_level_per_eV_per_atom_of_its_element": {"Sc 3d": 0.77, "Co 3d": 0.28, "Ni 3d": 0.29}}, "structure": {"cell": {"a": 8.113, "b": 12.029, "c": 5.646, "beta": 122.91}, "sites": [["Sc", "8f", 0.1284, 0.1761, 0.1001], ["Sc", "8f", 0.1992, 0.4355, 0.273], ["Co", "4e", 0, 0.9998, 0.25], ["Ni", "4e", 0, 0.6366, 0.25]], "relaxed_in": "r²SCAN", "starting_structure": "a calculated one from the Alexandria database"}, "ground_state": {"method": "r²SCAN", "program": "our DFT code", "energy_above_hull_meV_per_atom": 67, "magnetic_order": "antiferromagnetic"}, "notes_on_the_results": {"notes": ["Within 1.5 eV of the Fermi level the density of states, per eV and atom and averaged over about 0.1 eV, is highest (1.64) at +0.95 eV. Within 1.5 eV of the Fermi level it is lowest (0.52) at −0.85 eV."]}, "run_times": {"this_property": ["Our DFT code, r²SCAN single point with density of states (24 atoms, 105 k-points, 720-point k-mesh for the density of states, spin-polarised): 7.8 min on 16 vCPUs (AMD EPYC)."]}}